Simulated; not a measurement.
{"formula": "ZnBeSe2", "space_group": "P-4m2", "property": "surface energy and band edges", "of": {"face": "(1 1 2)", "termination": "Se, with ZnBe at 0.10 Å beneath it as cut"}, "method": {"name": "r²SCAN on a slab, with HSE06 for the band edges that are marked so", "program": "dft", "known_error": "In our tests on ten faces, ionisation energies were on average 0.4 eV off in HSE06 and 0.8 in r²SCAN, and up to 1.1 and 1.7 too low (MgO), and seven faces' affinities 0.3 and 0.4 eV off on average, and up to 0.9 and 1.2; the surface energy is untested."}, "notes": ["The band edges are the crystal's own, and leave out the face's states in the gap.", "The cut breaks 4.8 Be–Se (2.27 Å) and 4.8 Zn–Se (2.43 Å) bonds per nm², for the two new faces together.", "The slab is bare and stoichiometric. A learned potential (PET-OMat) chose its cut and starting positions, from which r²SCAN relaxed it, with its middle held. A reconstruction may have been missed.", "The remaining notes are on the crystal's structure and ground state.", "The gap in r²SCAN is typically 20 to 30% too narrow, by our tests."], "values": {"surface_energy_J_per_m2": 0.45, "ionisation_energy_eV": 5.93, "electron_affinity_eV": 2.91, "ionisation_energy_hse06_eV": 6.24, "electron_affinity_hse06_eV": 2.73, "gap_at_face_eV": 2.85, "empty_surface_states_below_conduction_bottom_eV": 0.17, "tensile_surface_stress_averaged_over_directions_N_per_m": 0.4, "outer_atoms_move_out_from_slab_middle_A": {"Se": 0.13}}, "structure": {"cell": {"a": 3.812, "c": 5.469}, "sites": [["Zn", "1a", 0, 0, 0], ["Be", "1c", 0.5, 0.5, 0.5], ["Se", "2g", 0, 0.5, 0.275]], "relaxed_in": "r²SCAN", "starting_structure": "a calculated one from the Open Quantum Materials Database", "slab": {"atoms": 40, "thickness_A": 19.2, "surface_cell": {"a": 5.39, "b": 7.68, "gamma": 90.0}}}, "ground_state": {"method": "r²SCAN", "program": "dft", "energy_above_hull_meV_per_atom": 27, "magnetic_order": "none"}, "run_times": {"this_property": ["The learned potential PET-OMat, first guess at the structure, which DFT may not use (4 atoms): 13 s on 4 vCPUs (Intel Xeon).", "The learned potential PET-OMat, screening and relaxations of candidate slabs, 3 runs (at most 128 atoms): from 28 s (1 face) to 2.6 min (12 faces) on 16 vCPUs, summing to 3.8 min.", "r²SCAN relaxation in a fixed cell, 6 runs (cell with vacuum): from 6 s (16 atoms, 15 k-points, 4 steps) to 26 s (40 atoms, 9 k-points, 4 steps) on 16 vCPUs, summing to 73 s.", "r²SCAN relaxation in a fixed cell, 2 runs (24 atoms, 9 k-points, cell with vacuum, 4 steps): 23 to 25 s each on 4 vCPUs (AMD EPYC).", "r²SCAN single point, 15 runs: from 5 s (4 atoms, 168 k-points) to 59 s (24 atoms, 24 k-points, cell with vacuum) on 4 vCPUs, summing to 7.4 min.", "r²SCAN single point (40 atoms, 12 k-points, cell with vacuum): 10 s on 16 vCPUs (AMD EPYC).", "r²SCAN single point with band energies, 4 runs (cell with vacuum): from 13 s (32 atoms, 16 k-points, bands at 17 k-points) to 40 s (40 atoms, 12 k-points, bands at 22 k-points) on 16 vCPUs, summing to 1.9 min.", "r²SCAN single point with band energies, 2 runs (4 atoms, bands at 1 k-point): 5 s (64 k-points) and 5 s (108 k-points) on 4 vCPUs (Intel Xeon).", "HSE06 single point (4 atoms, 64 k-points): 6 s on 16 vCPUs (AMD EPYC).", "HSE06 single point, 4 runs (cell with vacuum): from 13 s (16 atoms, 12 k-points) to 55 s (24 atoms, 9 k-points) on 16 vCPUs, summing to 2.4 min.", "Together these used 3.1 vCPU-hours.", "These runs were for 4 cuts of its faces together."]}}